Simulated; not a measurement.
{"formula": "Sr2Zn4Ga3Si", "space_group": "P-4m2", "property": "relaxed structure and formation energy", "method": {"name": "r²SCAN", "program": "dft", "known_error": "On alloys and other crystals with few anions or none in our tests, it missed measured formation enthalpies by 0.05 eV per atom and volumes by 1.5% on average. Its competing phases and elements may have used any of our builds. Put on one zero, their energies agreed within 0.13 meV per atom in nine of ten, but about one magnetic run in fifty ended in another state."}, "notes": ["A learned potential took the relaxation's first steps, and DFT finished it. No distortion of lower symmetry was looked for, except any that an order of spins or orbitals brings, so the crystal may be unstable against one.", "The hull is built from a list of measured and predicted phases of these elements, in the same method. Most of those were relaxed by a learned potential and then loosely by DFT, which in a few left the potential's cell as it was.", "The states at the Fermi level are averaged over about 0.1 eV.", "A label such as Zn1 counts that element's sites, in the structure's order.", "The formation energy is relative to fcc Sr (ferromagnetic in r²SCAN, unlike the real metal; the moments lower that metal by about 8 meV per Sr atom), hcp Zn, α-Ga and diamond Si.", "Our list of phases has no other structure of this formula, so none was compared."], "values": {"formation_energy_eV_per_atom": -0.362, "energy_above_hull_meV_per_atom": 54, "cohesive_energy_eV_per_atom": 2.63, "band_gap_eV": 0.0, "states_at_fermi_level_per_eV_per_atom": 0.36, "unenhanced_sommerfeld_coefficient_mJ_per_K2_per_mol_of_atoms": 0.84, "density_g_per_cm3": 5.63, "volume_Å3_per_atom": 19.88, "magnetic_order": "none", "dimensions_of_bonding": 3, "is_polar": false, "nearest_neighbours_Å": {"Zn–Ga": 2.54, "Zn–Si": 2.57, "Sr–Zn": 3.29}, "neighbours": {"Sr": "8 Zn (4 at 3.29 and 4 at 3.45 Å), 6 Ga (4 at 3.30 and 2 at 3.43 Å) and 2 Si at 3.43 Å", "Zn1 and Zn2": "4 Ga at 2.58 Å, 4 Zn at 3.04 Å and 4 Sr at 3.45 Å [distorted cuboctahedron]", "Zn3": "3 Ga (1 at 2.54 and 2 at 2.57 Å), 2 Si at 2.57 Å and 4 Sr at 3.29 Å", "Ga1": "4 Zn at 2.57 Å, 4 Si at 3.04 Å and 4 Sr at 3.43 Å [distorted cuboctahedron]", "Ga2": "5 Zn (1 at 2.54 and 4 at 2.58 Å) and 4 Sr at 3.30 Å", "Si": "4 Zn at 2.57 Å, 4 Ga at 3.04 Å and 4 Sr at 3.43 Å [distorted cuboctahedron]"}, "lowest_mixture_of_other_formulas": [{"formula": "Sr4Zn51", "space_group": "R-3", "share_of_atoms": 0.304, "formation_energy_eV_per_atom": -0.219, "structure_is_from": "the Materials Project"}, {"formula": "Sr2Ga3Si", "space_group": "Fmmm", "share_of_atoms": 0.29, "formation_energy_eV_per_atom": -0.607, "structure_is_from": "OQMD"}, {"formula": "SrZn2GaSi", "space_group": "I4mm", "share_of_atoms": 0.258, "formation_energy_eV_per_atom": -0.403, "structure_is_from": "OQMD"}, {"formula": "Sr2ZnGa7", "space_group": "P-4m2", "share_of_atoms": 0.147, "formation_energy_eV_per_atom": -0.468, "structure_is_from": "Alexandria"}], "energy_above_that_mixture_meV_per_atom": 54}, "structure": {"cell": {"a": 4.304, "c": 10.733}, "sites": [["Sr", "2g", 0, 0.5, 0.2515], ["Zn", "1a", 0, 0, 0], ["Zn", "1b", 0.5, 0.5, 0], ["Zn", "2g", 0, 0.5, 0.6314], ["Ga", "1c", 0.5, 0.5, 0.5], ["Ga", "2g", 0, 0.5, 0.868], ["Si", "1d", 0, 0, 0.5]], "relaxed_in": "r²SCAN", "before_relaxation": {"source": "a calculated one from the Alexandria database", "space_group": "P-4m2", "cell": {"a": 4.367, "c": 10.779}, "sites": [["Sr", "2g", 0, 0.5, 0.2522], ["Zn", "1a", 0, 0, 0], ["Zn", "1b", 0.5, 0.5, 0], ["Zn", "2g", 0, 0.5, 0.6304], ["Ga", "1c", 0.5, 0.5, 0.5], ["Ga", "2g", 0, 0.5, 0.8676], ["Si", "1d", 0, 0, 0.5]]}}, "notes_on_the_results": {"notes": ["No lower state came from starting with parallel spins."]}, "run_times": {"relaxation_and_ground_state": ["The learned potential PET-MAD, first guess at the structure, which DFT may not use (10 atoms): 8 s on 4 vCPUs (AMD EPYC).", "r²SCAN single point, 5 runs (10 atoms): from 13 s (192 k-points, light settings) to 24 s (432 k-points) on 4 vCPUs (AMD EPYC), summing to 92 s.", "r²SCAN relaxation, 2 runs (10 atoms): 9 s (196 k-points, 6 steps) and 15 s (432 k-points, 4 steps) on 16 vCPUs (AMD EPYC).", "r²SCAN single point with band energies (10 atoms, 256 k-points, bands at 130 k-points): 17 s on 16 vCPUs (AMD EPYC).", "Together these used 18 vCPU-minutes."]}}